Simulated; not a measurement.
{"material": "amorphous Hf₀.₆Si₀.₄O₁.₄₅N₀.₃₆ on GaN", "family": "amorphous insulators on GaN and silicon carbide", "design": {"channel": "GaN", "host": "Hf", "guest": "Si", "share": 0.4, "nitrogen": 0.2}, "what": "one periodic stack of amorphous Hf₀.₆Si₀.₄O₁.₄₅N₀.₃₆ and GaN(0001), with two interfaces", "formula": "Ga120Hf24H18N136O65Si16", "method": "Quenched from the melt with the learned potential PET-MAD, and partly relaxed in r²SCAN with the channel's inner planes held. The barriers use this stack's line-up, HSE06 edges for the channel, and dielectric-dependent PBE0 edges for the vibrating glass. The channel is two mirrored halves, whose backs are capped with hydrogen and face each other across a gap.", "check_against_measurements": {"summary": "Barriers for holes were compared with 18 photoemission values from three groups, mostly of simple oxides on GaN. A change of insulator within one group's values was 0.63 eV off, against 1.03 eV for predicting no change, but among the metal oxides alone it was hardly better than predicting no change. Barriers for electrons failed the same check (1.6 eV off, no better than no change), and oxynitrides, the interface's own dipole and the other properties are unchecked.", "properties": {"barrier for holes": {"bar": "missed, with an error in a change of 0.63 eV, where 0.5 was allowed and predicting no change gives 1.03", "least_change_taken_as_resolved": "0.65 eV"}}, "failed": {"barrier for electrons": "an error in a change of 1.63 eV, against a bar of 0.50 and 1.60 for predicting no change"}}, "known_limit": "Against 12 measured cases on GaN and SiC, ten of this method's conduction edges were within about 0.8 eV, as often high as low. MgO's was about 3 eV too low, and that of an oxide of Al and Ti 1.5 eV too high. So a change in the barrier for electrons between insulators was no better than predicting none.", "caveats": ["By our own rule, a cell is partly crystallised if its cations' strongest Bragg peak is over half a perfect crystal's. Glassy ones have 0.15 to 0.4 of it, and some lie between.", "The hybrid's gaps of these glasses can miss those of real films by about 2 eV either way. Silica's is 9.9 eV against a measured 8.9 (Afanas'ev and Stesmans, 2000), and MgO's barriers on GaN are 2.3 eV for holes and 0.1 for electrons, against a measured 1.2 and 2.8 (Supardan and colleagues, 2019)."], "against_photoemission": "This very pair wasn't compared. In the check's HfO₂ on GaN, the barrier for holes is 0.31 eV above the median of 2 series of measurements (whose values span 1.3 eV). Nitrogen moves the valence edge, and this design may miss by another amount.", "quench_ps": 13.8, "partly_crystallised": false, "strongest_bragg_peak_of_the_cations": 0.328, "barriers_ev": {"electrons": 2.411, "holes": 0.175}, "r2scan_gap_at_one_k_point_ev": 1.345, "largest_force_left_ev_angstrom": 0.109, "structure_from_learned_potential": {"lattice_angstrom": [[9.567, 5.524, 0.0], [-9.567, 5.524, 0.0], [0.0, 0.0, 45.876]], "sites_fractional": [["Ga", 0.0029, 0.4965, 0.6095], ["Ga", 0.169, 0.833, 0.6082], ["Ga", 0.9969, 0.9968, 0.6068], ["Ga", 0.1633, 0.3286, 0.6122], ["Ga", 0.3361, 0.6673, 0.6104], ["Ga", 0.3267, 0.1618, 0.6084], ["Ga", 0.4975, 0.4983, 0.6128], ["Ga", 0.6642, 0.832, 0.6091], ["Ga", 0.5024, 0.008, 0.6131], ["Ga", 0.6652, 0.3335, 0.6145], ["Ga", 0.8325, 0.6645, 0.6105], ["Ga", 0.8327, 0.1697, 0.6103], ["N", 0.1695, 0.6654, 0.5965], ["N", 0.3353, 0.9993, 0.5958], ["N", 0.1613, 0.1657, 0.5956], ["N", 0.3301, 0.4966, 0.5984], ["N", 0.5008, 0.8377, 0.5981], ["N", 0.4971, 0.3326, 0.5989], ["N", 0.6652, 0.6647, 0.5974], ["N", 0.8287, 0.9995, 0.597], ["N", 0.6674, 0.1706, 0.5972], ["N", 0.8353, 0.5002, 0.5982], ["N", 0.9991, 0.8297, 0.5967], ["N", 0.0008, 0.3299, 0.5964], ["Ga", 0.1672, 0.6661, 0.5542], ["Ga", 0.3345, 0.0001, 0.5541], ["Ga", 0.1666, 0.1677, 0.5537], ["Ga", 0.3327, 0.4989, 0.5553], ["Ga", 0.4998, 0.8348, 0.5549], ["Ga", 0.5008, 0.3339, 0.5556], ["Ga", 0.6662, 0.6658, 0.5546], ["Ga", 0.8321, 0.0005, 0.5541], ["Ga", 0.6664, 0.1674, 0.5552], ["Ga", 0.833, 0.4992, 0.5552], ["Ga", 0.9998, 0.832, 0.554], ["Ga", 0.0004, 0.3326, 0.5544], ["N", 0.0, 0.5, 0.541], ["N", 0.1667, 0.8333, 0.541], ["N", 0.0, 0.0, 0.541], ["N", 0.1667, 0.3333, 0.541], ["N", 0.3333, 0.6667, 0.541], ["N", 0.3333, 0.1667, 0.541], ["N", 0.5, 0.5, 0.541], ["N", 0.6667, 0.8333, 0.541], ["N", 0.5, 0.0, 0.541], ["N", 0.6667, 0.3333, 0.541], ["N", 0.8333, 0.6667, 0.541], ["N", 0.8333, 0.1667, 0.541], ["Ga", 0.0, 0.5, 0.4984], ["Ga", 0.1667, 0.8333, 0.4984], ["Ga", 0.0, 0.0, 0.4984], ["Ga", 0.1667, 0.3333, 0.4984], ["Ga", 0.3333, 0.6667, 0.4984], ["Ga", 0.3333, 0.1667, 0.4984], ["Ga", 0.5, 0.5, 0.4984], ["Ga", 0.6667, 0.8333, 0.4984], ["Ga", 0.5, 0.0, 0.4984], ["Ga", 0.6667, 0.3333, 0.4984], ["Ga", 0.8333, 0.6667, 0.4984], ["Ga", 0.8333, 0.1667, 0.4984], ["N", 0.1667, 0.6667, 0.4844], ["N", 0.3333, 1.0, 0.4844], ["N", 0.1667, 0.1667, 0.4844], ["N", 0.3333, 0.5, 0.4844], ["N", 0.5, 0.8333, 0.4844], ["N", 0.5, 0.3333, 0.4844], ["N", 0.6667, 0.6667, 0.4844], ["N", 0.8333, 1.0, 0.4844], ["N", 0.6667, 0.1667, 0.4844], ["N", 0.8333, 0.5, 0.4844], ["N", 0.0, 0.8333, 0.4844], ["N", 1.0, 0.3333, 0.4844], ["Ga", 0.1667, 0.6667, 0.4418], ["Ga", 0.3333, 1.0, 0.4418], ["Ga", 0.1667, 0.1667, 0.4418], ["Ga", 0.3333, 0.5, 0.4418], ["Ga", 0.5, 0.8333, 0.4418], ["Ga", 0.5, 0.3333, 0.4418], ["Ga", 0.6667, 0.6667, 0.4418], ["Ga", 0.8333, 1.0, 0.4418], ["Ga", 0.6667, 0.1667, 0.4418], ["Ga", 0.8333, 0.5, 0.4418], ["Ga", 0.0, 0.8333, 0.4418], ["Ga", 1.0, 0.3333, 0.4418], ["N", 0.0, 0.5, 0.4278], ["N", 0.1667, 0.8333, 0.4278], ["N", 0.0, 0.0, 0.4278], ["N", 0.1667, 0.3333, 0.4278], ["N", 0.3333, 0.6667, 0.4278], ["N", 0.3333, 0.1667, 0.4278], ["N", 0.5, 0.5, 0.4278], ["N", 0.6667, 0.8333, 0.4278], ["N", 0.5, 0.0, 0.4278], ["N", 0.6667, 0.3333, 0.4278], ["N", 0.8333, 0.6667, 0.4278], ["N", 0.8333, 0.1667, 0.4278], ["Ga", 0.0, 0.5, 0.3851], ["Ga", 0.1667, 0.8333, 0.3851], ["Ga", 0.0, 0.0, 0.3851], ["Ga", 0.1667, 0.3333, 0.3851], ["Ga", 0.3333, 0.6667, 0.3851], ["Ga", 0.3333, 0.1667, 0.3851], ["Ga", 0.5, 0.5, 0.3851], ["Ga", 0.6667, 0.8333, 0.3851], ["Ga", 0.5, 0.0, 0.3851], ["Ga", 0.6667, 0.3333, 0.3851], ["Ga", 0.8333, 0.6667, 0.3851], ["Ga", 0.8333, 0.1667, 0.3851], ["N", 0.1667, 0.6667, 0.3712], ["N", 0.3333, 1.0, 0.3712], ["N", 0.1667, 0.1667, 0.3712], ["N", 0.3333, 0.5, 0.3712], ["N", 0.5, 0.8333, 0.3712], ["N", 0.5, 0.3333, 0.3712], ["N", 0.6667, 0.6667, 0.3712], ["N", 0.8333, 1.0, 0.3712], ["N", 0.6667, 0.1667, 0.3712], ["N", 0.8333, 0.5, 0.3712], ["N", 0.0, 0.8333, 0.3712], ["N", 1.0, 0.3333, 0.3712], ["H", 0.3333, 1.0, 0.349], ["H", 0.1667, 0.1667, 0.349], ["H", 0.3333, 0.5, 0.349], ["H", 0.5, 0.8333, 0.349], ["H", 0.6667, 0.6667, 0.349], ["H", 0.6667, 0.1667, 0.349], ["H", 0.8333, 0.5, 0.349], ["H", 0.0, 0.8333, 0.349], ["H", 1.0, 0.3333, 0.349], ["Ga", 0.0012, 0.503, 0.0008], ["Ga", 0.1708, 0.8372, 0.0028], ["Ga", 0.9962, 0.003, 0.0014], ["Ga", 0.159, 0.3319, 0.001], ["Ga", 0.3325, 0.6667, 0.9982], ["Ga", 0.3323, 0.1686, 0.0035], ["Ga", 0.4987, 0.5022, 0.9994], ["Ga", 0.6613, 0.8313, 0.9967], ["Ga", 0.498, 0.0028, 0.0019], ["Ga", 0.6652, 0.3374, 0.0027], ["Ga", 0.8328, 0.6678, 0.9987], ["Ga", 0.8314, 0.176, 0.0015], ["N", 0.1713, 0.67, 0.0148], ["N", 0.334, 0.0024, 0.0162], ["N", 0.1618, 0.1673, 0.015], ["N", 0.3299, 0.4978, 0.0129], ["N", 0.4998, 0.8343, 0.0128], ["N", 0.4994, 0.3391, 0.0147], ["N", 0.666, 0.6697, 0.0131], ["N", 0.8255, 0.0009, 0.0122], ["N", 0.6634, 0.17, 0.0159], ["N", 0.8326, 0.5031, 0.0145], ["N", 0.9991, 0.8363, 0.0136], ["N", 0.9977, 0.3363, 0.0158], ["Ga", 0.168, 0.6667, 0.0568], ["Ga", 0.3337, 1.0, 0.0579], ["Ga", 0.1656, 0.1669, 0.0573], ["Ga", 0.333, 0.4999, 0.0561], ["Ga", 0.5003, 0.8329, 0.0559], ["Ga", 0.5004, 0.335, 0.0572], ["Ga", 0.6669, 0.6675, 0.0559], ["Ga", 0.8311, 0.9994, 0.056], ["Ga", 0.6663, 0.1671, 0.0576], ["Ga", 0.8338, 0.5008, 0.0568], ["Ga", 0.9995, 0.8333, 0.0566], ["Ga", 0.9998, 0.3339, 0.0574], ["N", 0.0, 0.5, 0.0706], ["N", 0.1667, 0.8333, 0.0706], ["N", 0.0, 0.0, 0.0706], ["N", 0.1667, 0.3333, 0.0706], ["N", 0.3333, 0.6667, 0.0706], ["N", 0.3333, 0.1667, 0.0706], ["N", 0.5, 0.5, 0.0706], ["N", 0.6667, 0.8333, 0.0706], ["N", 0.5, 0.0, 0.0706], ["N", 0.6667, 0.3333, 0.0706], ["N", 0.8333, 0.6667, 0.0706], ["N", 0.8333, 0.1667, 0.0706], ["Ga", 0.0, 0.5, 0.1132], ["Ga", 0.1667, 0.8333, 0.1132], ["Ga", 0.0, 0.0, 0.1132], ["Ga", 0.1667, 0.3333, 0.1132], ["Ga", 0.3333, 0.6667, 0.1132], ["Ga", 0.3333, 0.1667, 0.1132], ["Ga", 0.5, 0.5, 0.1132], ["Ga", 0.6667, 0.8333, 0.1132], ["Ga", 0.5, 0.0, 0.1132], ["Ga", 0.6667, 0.3333, 0.1132], ["Ga", 0.8333, 0.6667, 0.1132], ["Ga", 0.8333, 0.1667, 0.1132], ["N", 0.1667, 0.6667, 0.1272], ["N", 0.3333, 1.0, 0.1272], ["N", 0.1667, 0.1667, 0.1272], ["N", 0.3333, 0.5, 0.1272], ["N", 0.5, 0.8333, 0.1272], ["N", 0.5, 0.3333, 0.1272], ["N", 0.6667, 0.6667, 0.1272], ["N", 0.8333, 1.0, 0.1272], ["N", 0.6667, 0.1667, 0.1272], ["N", 0.8333, 0.5, 0.1272], ["N", 0.0, 0.8333, 0.1272], ["N", 1.0, 0.3333, 0.1272], ["Ga", 0.1667, 0.6667, 0.1698], ["Ga", 0.3333, 1.0, 0.1698], ["Ga", 0.1667, 0.1667, 0.1698], ["Ga", 0.3333, 0.5, 0.1698], ["Ga", 0.5, 0.8333, 0.1698], ["Ga", 0.5, 0.3333, 0.1698], ["Ga", 0.6667, 0.6667, 0.1698], ["Ga", 0.8333, 1.0, 0.1698], ["Ga", 0.6667, 0.1667, 0.1698], ["Ga", 0.8333, 0.5, 0.1698], ["Ga", 0.0, 0.8333, 0.1698], ["Ga", 1.0, 0.3333, 0.1698], ["N", 0.0, 0.5, 0.1838], ["N", 0.1667, 0.8333, 0.1838], ["N", 0.0, 0.0, 0.1838], ["N", 0.1667, 0.3333, 0.1838], ["N", 0.3333, 0.6667, 0.1838], ["N", 0.3333, 0.1667, 0.1838], ["N", 0.5, 0.5, 0.1838], ["N", 0.6667, 0.8333, 0.1838], ["N", 0.5, 0.0, 0.1838], ["N", 0.6667, 0.3333, 0.1838], ["N", 0.8333, 0.6667, 0.1838], ["N", 0.8333, 0.1667, 0.1838], ["Ga", 0.0, 0.5, 0.2265], ["Ga", 0.1667, 0.8333, 0.2265], ["Ga", 0.0, 0.0, 0.2265], ["Ga", 0.1667, 0.3333, 0.2265], ["Ga", 0.3333, 0.6667, 0.2265], ["Ga", 0.3333, 0.1667, 0.2265], ["Ga", 0.5, 0.5, 0.2265], ["Ga", 0.6667, 0.8333, 0.2265], ["Ga", 0.5, 0.0, 0.2265], ["Ga", 0.6667, 0.3333, 0.2265], ["Ga", 0.8333, 0.6667, 0.2265], ["Ga", 0.8333, 0.1667, 0.2265], ["N", 0.1667, 0.6667, 0.2404], ["N", 0.3333, 1.0, 0.2404], ["N", 0.1667, 0.1667, 0.2404], ["N", 0.3333, 0.5, 0.2404], ["N", 0.5, 0.8333, 0.2404], ["N", 0.5, 0.3333, 0.2404], ["N", 0.6667, 0.6667, 0.2404], ["N", 0.8333, 1.0, 0.2404], ["N", 0.6667, 0.1667, 0.2404], ["N", 0.8333, 0.5, 0.2404], ["N", 0.0, 0.8333, 0.2404], ["N", 1.0, 0.3333, 0.2404], ["H", 0.3333, 1.0, 0.2626], ["H", 0.1667, 0.1667, 0.2626], ["H", 0.3333, 0.5, 0.2626], ["H", 0.5, 0.8333, 0.2626], ["H", 0.6667, 0.6667, 0.2626], ["H", 0.6667, 0.1667, 0.2626], ["H", 0.8333, 0.5, 0.2626], ["H", 0.0, 0.8333, 0.2626], ["H", 1.0, 0.3333, 0.2626], ["O", 0.6223, 0.8022, 0.8561], ["Hf", 0.0242, 0.6894, 0.9404], ["O", 0.095, 0.6289, 0.9057], ["O", 0.0966, 0.9338, 0.7463], ["N", 0.4811, 0.577, 0.7601], ["O", 0.7045, 0.5356, 0.788], ["O", 0.3032, 0.2102, 0.8672], ["O", 0.936, 0.183, 0.9206], ["O", 0.8086, 0.2205, 0.963], ["O", 0.1805, 0.4511, 0.8055], ["O", 0.3619, 0.9935, 0.7425], ["N", 0.0488, 0.1982, 0.8672], ["Si", 0.2522, 0.2128, 0.7838], ["Hf", 0.6722, 0.4897, 0.9326], ["Si", 0.8922, 0.1158, 0.886], ["N", 0.0534, 0.8772, 0.9156], ["O", 0.6488, 0.7973, 0.9536], ["O", 0.6435, 0.3221, 0.9603], ["Hf", 0.1138, 0.1115, 0.6744], ["Hf", 0.654, 0.4331, 0.8233], ["O", 0.9973, 0.3927, 0.7612], ["Hf", 0.4021, 0.5368, 0.8021], ["N", 0.9253, 0.227, 0.8107], ["Si", 0.5106, 0.7061, 0.7368], ["O", 0.5186, 0.0401, 0.9625], ["O", 0.1212, 0.5854, 0.8541], ["Hf", 0.2705, 0.6343, 0.8889], ["Si", 0.5692, 0.8641, 0.8305], ["Hf", 0.0072, 0.5243, 0.731], ["N", 0.1596, 0.7213, 0.7501], ["Si", 0.8244, 0.8245, 0.664], ["O", 0.1907, 0.0704, 0.8025], ["Hf", 0.6892, 0.6057, 0.7502], ["O", 0.8437, 0.1907, 0.6509], ["O", 0.8388, 0.4878, 0.914], ["O", 0.9213, 0.9586, 0.8086], ["O", 0.4903, 0.6716, 0.701], ["O", 0.3712, 0.6626, 0.9592], ["O", 0.3717, 0.3395, 0.8014], ["Si", 0.2544, 0.0523, 0.7356], ["O", 0.4555, 0.7364, 0.8119], ["N", 0.8754, 0.9582, 0.8936], ["N", 0.2442, 0.0795, 0.7001], ["N", 0.4525, 0.6112, 0.906], ["Hf", 0.0128, 0.3382, 0.6805], ["O", 0.7265, 0.6659, 0.9082], ["O", 0.5248, 0.9788, 0.8416], ["O", 0.496, 0.5307, 0.6524], ["N", 0.1452, 0.5078, 0.7042], ["O", 0.1438, 0.2868, 0.6528], ["Hf", 0.174, 0.6569, 0.675], ["Hf", 0.7134, 0.1877, 0.8284], ["O", 0.6996, 0.9872, 0.8102], ["Hf", 0.2966, 0.3659, 0.8956], ["O", 0.6678, 0.5084, 0.7136], ["O", 0.7525, 0.1035, 0.8704], ["Hf", 0.9251, 0.5361, 0.8715], ["Hf", 0.6029, 0.6266, 0.8733], ["O", 0.0674, 0.9045, 0.8472], ["O", 0.6606, 0.1674, 0.9164], ["O", 0.2547, 0.102, 0.6452], ["Si", 0.4983, 0.6641, 0.6664], ["Si", 0.0499, 0.7798, 0.7603], ["O", 0.9023, 0.6567, 0.7468], ["Hf", 0.7908, 0.5046, 0.6831], ["O", 0.3934, 0.0892, 0.9018], ["Hf", 0.0809, 0.0269, 0.8805], ["N", 0.5086, 0.0457, 0.6533], ["Hf", 0.2497, 0.0239, 0.9353], ["Hf", 0.6918, 0.1835, 0.6752], ["O", 0.6858, 0.7945, 0.7391], ["Hf", 0.8547, 0.843, 0.93], ["Si", 0.0562, 0.1663, 0.9408], ["O", 0.9536, 0.9618, 0.6472], ["O", 0.6644, 0.8024, 0.654], ["Si", 0.0527, 0.9313, 0.8137], ["O", 0.1884, 0.8509, 0.9622], ["O", 0.0003, 0.6426, 0.6919], ["O", 0.3218, 0.1629, 0.9648], ["O", 0.8532, 0.0627, 0.7631], ["N", 0.023, 0.5277, 0.9613], ["O", 0.0989, 0.2969, 0.9623], ["N", 0.8378, 0.668, 0.9575], ["Hf", 0.8204, 0.0003, 0.7228], ["O", 0.8673, 0.8746, 0.6966], ["O", 0.1784, 0.4472, 0.9139], ["Si", 0.3169, 0.8318, 0.7357], ["O", 0.534, 0.5307, 0.8339], ["O", 0.0539, 0.4917, 0.6478], ["O", 0.3082, 0.8331, 0.6993], ["O", 0.3721, 0.6842, 0.6519], ["O", 0.3141, 0.1953, 0.7533], ["O", 0.4407, 0.8005, 0.7438], ["Si", 0.6537, 0.1797, 0.9507], ["Si", 0.8613, 0.0568, 0.7979], ["N", 0.5081, 0.3913, 0.8988], ["O", 0.2791, 0.4764, 0.8607], ["O", 0.7634, 0.5722, 0.8577], ["O", 0.0279, 0.7965, 0.7948], ["O", 0.3979, 0.8387, 0.8942], ["N", 0.8499, 0.3618, 0.7007], ["O", 0.8291, 0.4002, 0.8365], ["O", 0.6918, 0.0428, 0.7047], ["O", 0.1254, 0.2408, 0.7738], ["O", 0.1865, 0.8213, 0.6481], ["Hf", 0.9854, 0.3946, 0.9286], ["O", 0.5636, 0.2183, 0.862], ["Si", 0.4495, 0.2358, 0.8815], ["Si", 0.054, 0.3303, 0.7851], ["Hf", 0.3232, 0.9917, 0.6707], ["O", 0.9997, 0.163, 0.7018], ["O", 0.942, 0.3669, 0.8823], ["O", 0.5179, 0.524, 0.9575], ["Si", 0.4945, 0.6531, 0.9424], ["Hf", 0.0724, 0.3759, 0.8473], ["N", 0.6834, 0.3534, 0.6544], ["Hf", 0.5395, 0.0305, 0.8856], ["N", 0.1799, 0.1691, 0.919], ["O", 0.9737, 0.0176, 0.9596], ["O", 0.8228, 0.6834, 0.6527], ["O", 0.6135, 0.2486, 0.8047]]}, "structure_after_r2scan": {"lattice_angstrom": [[9.567, 5.524, 0.0], [-9.567, 5.524, 0.0], [0.0, 0.0, 45.876]], "sites_fractional": [["Ga", 0.0043, 0.4944, 0.6102], ["Ga", 0.1701, 0.8306, 0.6086], ["Ga", 0.9984, 0.9952, 0.6074], ["Ga", 0.1646, 0.3267, 0.6127], ["Ga", 0.3371, 0.6652, 0.611], ["Ga", 0.3278, 0.1593, 0.609], ["Ga", 0.4988, 0.4963, 0.6128], ["Ga", 0.6654, 0.8299, 0.6096], ["Ga", 0.5039, 0.0061, 0.6134], ["Ga", 0.6668, 0.331, 0.6149], ["Ga", 0.8334, 0.662, 0.6108], ["Ga", 0.8337, 0.1673, 0.6107], ["N", 0.1707, 0.663, 0.5966], ["N", 0.336, 0.9972, 0.5958], ["N", 0.1626, 0.1636, 0.5959], ["N", 0.3312, 0.4949, 0.5984], ["N", 0.5021, 0.8351, 0.5982], ["N", 0.498, 0.3304, 0.5989], ["N", 0.6666, 0.6632, 0.5974], ["N", 0.83, 0.9971, 0.5972], ["N", 0.6691, 0.1684, 0.5972], ["N", 0.8372, 0.4988, 0.5983], ["N", 0.0003, 0.8281, 0.5968], ["N", 0.0018, 0.3278, 0.5966], ["Ga", 0.1673, 0.6658, 0.5545], ["Ga", 0.3347, 1.0, 0.5543], ["Ga", 0.1667, 0.1676, 0.5541], ["Ga", 0.3326, 0.4988, 0.5555], ["Ga", 0.5, 0.8346, 0.5552], ["Ga", 0.5007, 0.3335, 0.5558], ["Ga", 0.6664, 0.6657, 0.5548], ["Ga", 0.8322, 0.0004, 0.5545], ["Ga", 0.6665, 0.1672, 0.5554], ["Ga", 0.8334, 0.4991, 0.5555], ["Ga", 0.9999, 0.8319, 0.5543], ["Ga", 0.0005, 0.3324, 0.5547], ["N", 0.0, 0.5, 0.541], ["N", 0.1667, 0.8333, 0.541], ["N", 0.0, 0.0, 0.541], ["N", 0.1667, 0.3333, 0.541], ["N", 0.3333, 0.6667, 0.541], ["N", 0.3333, 0.1667, 0.541], ["N", 0.5, 0.5, 0.541], ["N", 0.6667, 0.8333, 0.541], ["N", 0.5, 0.0, 0.541], ["N", 0.6667, 0.3333, 0.541], ["N", 0.8333, 0.6667, 0.541], ["N", 0.8333, 0.1667, 0.541], ["Ga", 0.0, 0.5, 0.4984], ["Ga", 0.1667, 0.8333, 0.4984], ["Ga", 0.0, 0.0, 0.4984], ["Ga", 0.1667, 0.3333, 0.4984], ["Ga", 0.3333, 0.6667, 0.4984], ["Ga", 0.3333, 0.1667, 0.4984], ["Ga", 0.5, 0.5, 0.4984], ["Ga", 0.6667, 0.8333, 0.4984], ["Ga", 0.5, 0.0, 0.4984], ["Ga", 0.6667, 0.3333, 0.4984], ["Ga", 0.8333, 0.6667, 0.4984], ["Ga", 0.8333, 0.1667, 0.4984], ["N", 0.1667, 0.6667, 0.4844], ["N", 0.3333, 1.0, 0.4844], ["N", 0.1667, 0.1667, 0.4844], ["N", 0.3333, 0.5, 0.4844], ["N", 0.5, 0.8333, 0.4844], ["N", 0.5, 0.3333, 0.4844], ["N", 0.6667, 0.6667, 0.4844], ["N", 0.8333, 1.0, 0.4844], ["N", 0.6667, 0.1667, 0.4844], ["N", 0.8333, 0.5, 0.4844], ["N", 0.0, 0.8333, 0.4844], ["N", 1.0, 0.3333, 0.4844], ["Ga", 0.1667, 0.6667, 0.4418], ["Ga", 0.3333, 1.0, 0.4418], ["Ga", 0.1667, 0.1667, 0.4418], ["Ga", 0.3333, 0.5, 0.4418], ["Ga", 0.5, 0.8333, 0.4418], ["Ga", 0.5, 0.3333, 0.4418], ["Ga", 0.6667, 0.6667, 0.4418], ["Ga", 0.8333, 1.0, 0.4418], ["Ga", 0.6667, 0.1667, 0.4418], ["Ga", 0.8333, 0.5, 0.4418], ["Ga", 0.0, 0.8333, 0.4418], ["Ga", 1.0, 0.3333, 0.4418], ["N", 0.0, 0.5, 0.4278], ["N", 0.1667, 0.8333, 0.4278], ["N", 0.0, 0.0, 0.4278], ["N", 0.1667, 0.3333, 0.4278], ["N", 0.3333, 0.6667, 0.4278], ["N", 0.3333, 0.1667, 0.4278], ["N", 0.5, 0.5, 0.4278], ["N", 0.6667, 0.8333, 0.4278], ["N", 0.5, 0.0, 0.4278], ["N", 0.6667, 0.3333, 0.4278], ["N", 0.8333, 0.6667, 0.4278], ["N", 0.8333, 0.1667, 0.4278], ["Ga", 0.0, 0.5, 0.3851], ["Ga", 0.1667, 0.8333, 0.3851], ["Ga", 0.0, 0.0, 0.3851], ["Ga", 0.1667, 0.3333, 0.3851], ["Ga", 0.3333, 0.6667, 0.3851], ["Ga", 0.3333, 0.1667, 0.3851], ["Ga", 0.5, 0.5, 0.3851], ["Ga", 0.6667, 0.8333, 0.3851], ["Ga", 0.5, 0.0, 0.3851], ["Ga", 0.6667, 0.3333, 0.3851], ["Ga", 0.8333, 0.6667, 0.3851], ["Ga", 0.8333, 0.1667, 0.3851], ["N", 0.1667, 0.6667, 0.3712], ["N", 0.3333, 1.0, 0.3712], ["N", 0.1667, 0.1667, 0.3712], ["N", 0.3333, 0.5, 0.3712], ["N", 0.5, 0.8333, 0.3712], ["N", 0.5, 0.3333, 0.3712], ["N", 0.6667, 0.6667, 0.3712], ["N", 0.8333, 1.0, 0.3712], ["N", 0.6667, 0.1667, 0.3712], ["N", 0.8333, 0.5, 0.3712], ["N", 0.0, 0.8333, 0.3712], ["N", 1.0, 0.3333, 0.3712], ["H", 0.3333, 1.0, 0.349], ["H", 0.1667, 0.1667, 0.349], ["H", 0.3333, 0.5, 0.349], ["H", 0.5, 0.8333, 0.349], ["H", 0.6667, 0.6667, 0.349], ["H", 0.6667, 0.1667, 0.349], ["H", 0.8333, 0.5, 0.349], ["H", 0.0, 0.8333, 0.349], ["H", 1.0, 0.3333, 0.349], ["Ga", 0.0027, 0.5038, 0.0004], ["Ga", 0.1723, 0.838, 0.0027], ["Ga", 0.9972, 0.0033, 0.0012], ["Ga", 0.1602, 0.3324, 0.0009], ["Ga", 0.3333, 0.6666, 0.9981], ["Ga", 0.3336, 0.1693, 0.0036], ["Ga", 0.5, 0.5026, 0.9992], ["Ga", 0.6624, 0.8312, 0.9965], ["Ga", 0.4996, 0.0033, 0.0018], ["Ga", 0.666, 0.3373, 0.0025], ["Ga", 0.8338, 0.668, 0.9983], ["Ga", 0.8327, 0.1764, 0.0014], ["N", 0.173, 0.6713, 0.0148], ["N", 0.3357, 0.0031, 0.0162], ["N", 0.1628, 0.1675, 0.015], ["N", 0.3311, 0.498, 0.0129], ["N", 0.5009, 0.8347, 0.0128], ["N", 0.5009, 0.3399, 0.0147], ["N", 0.6669, 0.6702, 0.0131], ["N", 0.8267, 0.0012, 0.0122], ["N", 0.6649, 0.1708, 0.0159], ["N", 0.8334, 0.5031, 0.0144], ["N", 0.0004, 0.8371, 0.0136], ["N", 0.9989, 0.3366, 0.0157], ["Ga", 0.1682, 0.6669, 0.0567], ["Ga", 0.3339, 0.9999, 0.0577], ["Ga", 0.1656, 0.1669, 0.0571], ["Ga", 0.3331, 0.4999, 0.0559], ["Ga", 0.5004, 0.8329, 0.0557], ["Ga", 0.5008, 0.3352, 0.057], ["Ga", 0.6671, 0.6675, 0.0557], ["Ga", 0.831, 0.9994, 0.0558], ["Ga", 0.6664, 0.1672, 0.0575], ["Ga", 0.8339, 0.5009, 0.0565], ["Ga", 0.9995, 0.8333, 0.0563], ["Ga", 0.9999, 0.3341, 0.0572], ["N", 0.0, 0.5, 0.0706], ["N", 0.1667, 0.8333, 0.0706], ["N", 0.0, 0.0, 0.0706], ["N", 0.1667, 0.3333, 0.0706], ["N", 0.3333, 0.6667, 0.0706], ["N", 0.3333, 0.1667, 0.0706], ["N", 0.5, 0.5, 0.0706], ["N", 0.6667, 0.8333, 0.0706], ["N", 0.5, 0.0, 0.0706], ["N", 0.6667, 0.3333, 0.0706], ["N", 0.8333, 0.6667, 0.0706], ["N", 0.8333, 0.1667, 0.0706], ["Ga", 0.0, 0.5, 0.1132], ["Ga", 0.1667, 0.8333, 0.1132], ["Ga", 0.0, 0.0, 0.1132], ["Ga", 0.1667, 0.3333, 0.1132], ["Ga", 0.3333, 0.6667, 0.1132], ["Ga", 0.3333, 0.1667, 0.1132], ["Ga", 0.5, 0.5, 0.1132], ["Ga", 0.6667, 0.8333, 0.1132], ["Ga", 0.5, 0.0, 0.1132], ["Ga", 0.6667, 0.3333, 0.1132], ["Ga", 0.8333, 0.6667, 0.1132], ["Ga", 0.8333, 0.1667, 0.1132], ["N", 0.1667, 0.6667, 0.1272], ["N", 0.3333, 1.0, 0.1272], ["N", 0.1667, 0.1667, 0.1272], ["N", 0.3333, 0.5, 0.1272], ["N", 0.5, 0.8333, 0.1272], ["N", 0.5, 0.3333, 0.1272], ["N", 0.6667, 0.6667, 0.1272], ["N", 0.8333, 1.0, 0.1272], ["N", 0.6667, 0.1667, 0.1272], ["N", 0.8333, 0.5, 0.1272], ["N", 0.0, 0.8333, 0.1272], ["N", 1.0, 0.3333, 0.1272], ["Ga", 0.1667, 0.6667, 0.1698], ["Ga", 0.3333, 1.0, 0.1698], ["Ga", 0.1667, 0.1667, 0.1698], ["Ga", 0.3333, 0.5, 0.1698], ["Ga", 0.5, 0.8333, 0.1698], ["Ga", 0.5, 0.3333, 0.1698], ["Ga", 0.6667, 0.6667, 0.1698], ["Ga", 0.8333, 1.0, 0.1698], ["Ga", 0.6667, 0.1667, 0.1698], ["Ga", 0.8333, 0.5, 0.1698], ["Ga", 0.0, 0.8333, 0.1698], ["Ga", 1.0, 0.3333, 0.1698], ["N", 0.0, 0.5, 0.1838], ["N", 0.1667, 0.8333, 0.1838], ["N", 0.0, 0.0, 0.1838], ["N", 0.1667, 0.3333, 0.1838], ["N", 0.3333, 0.6667, 0.1838], ["N", 0.3333, 0.1667, 0.1838], ["N", 0.5, 0.5, 0.1838], ["N", 0.6667, 0.8333, 0.1838], ["N", 0.5, 0.0, 0.1838], ["N", 0.6667, 0.3333, 0.1838], ["N", 0.8333, 0.6667, 0.1838], ["N", 0.8333, 0.1667, 0.1838], ["Ga", 0.0, 0.5, 0.2265], ["Ga", 0.1667, 0.8333, 0.2265], ["Ga", 0.0, 0.0, 0.2265], ["Ga", 0.1667, 0.3333, 0.2265], ["Ga", 0.3333, 0.6667, 0.2265], ["Ga", 0.3333, 0.1667, 0.2265], ["Ga", 0.5, 0.5, 0.2265], ["Ga", 0.6667, 0.8333, 0.2265], ["Ga", 0.5, 0.0, 0.2265], ["Ga", 0.6667, 0.3333, 0.2265], ["Ga", 0.8333, 0.6667, 0.2265], ["Ga", 0.8333, 0.1667, 0.2265], ["N", 0.1667, 0.6667, 0.2404], ["N", 0.3333, 1.0, 0.2404], ["N", 0.1667, 0.1667, 0.2404], ["N", 0.3333, 0.5, 0.2404], ["N", 0.5, 0.8333, 0.2404], ["N", 0.5, 0.3333, 0.2404], ["N", 0.6667, 0.6667, 0.2404], ["N", 0.8333, 1.0, 0.2404], ["N", 0.6667, 0.1667, 0.2404], ["N", 0.8333, 0.5, 0.2404], ["N", 0.0, 0.8333, 0.2404], ["N", 1.0, 0.3333, 0.2404], ["H", 0.3333, 1.0, 0.2626], ["H", 0.1667, 0.1667, 0.2626], ["H", 0.3333, 0.5, 0.2626], ["H", 0.5, 0.8333, 0.2626], ["H", 0.6667, 0.6667, 0.2626], ["H", 0.6667, 0.1667, 0.2626], ["H", 0.8333, 0.5, 0.2626], ["H", 0.0, 0.8333, 0.2626], ["H", 1.0, 0.3333, 0.2626], ["O", 0.6241, 0.7963, 0.8564], ["Hf", 0.0284, 0.6913, 0.9398], ["O", 0.0985, 0.6271, 0.9056], ["O", 0.1016, 0.9269, 0.7472], ["N", 0.4857, 0.5685, 0.7603], ["O", 0.707, 0.5215, 0.7877], ["O", 0.3038, 0.2078, 0.8675], ["O", 0.9388, 0.1827, 0.9207], ["O", 0.8112, 0.2209, 0.963], ["O", 0.1851, 0.443, 0.8052], ["O", 0.3664, 0.986, 0.7429], ["N", 0.0538, 0.1991, 0.8677], ["Si", 0.2576, 0.2044, 0.7839], ["Hf", 0.6768, 0.4889, 0.932], ["Si", 0.8967, 0.1167, 0.8859], ["N", 0.0565, 0.8775, 0.9156], ["O", 0.6524, 0.796, 0.9536], ["O", 0.646, 0.3217, 0.9603], ["Hf", 0.119, 0.1077, 0.675], ["Hf", 0.6577, 0.4221, 0.8237], ["O", 0.0022, 0.3831, 0.7612], ["Hf", 0.4064, 0.5289, 0.8024], ["N", 0.9308, 0.2175, 0.8104], ["Si", 0.515, 0.6979, 0.7371], ["O", 0.5237, 0.0394, 0.9625], ["O", 0.1239, 0.5827, 0.8538], ["Hf", 0.2746, 0.634, 0.8886], ["Si", 0.5723, 0.8574, 0.8304], ["Hf", 0.0099, 0.5163, 0.7321], ["N", 0.1645, 0.7139, 0.7503], ["Si", 0.8272, 0.8197, 0.6641], ["O", 0.1973, 0.0618, 0.8025], ["Hf", 0.692, 0.5946, 0.7506], ["O", 0.8439, 0.1819, 0.6512], ["O", 0.8434, 0.4861, 0.9142], ["O", 0.9274, 0.9501, 0.8088], ["O", 0.4945, 0.6641, 0.7011], ["O", 0.3762, 0.6615, 0.9596], ["O", 0.374, 0.3311, 0.8021], ["Si", 0.2588, 0.0446, 0.736], ["O", 0.4584, 0.7288, 0.8119], ["N", 0.8792, 0.9588, 0.8933], ["N", 0.2456, 0.07, 0.7004], ["N", 0.4552, 0.6077, 0.906], ["Hf", 0.0159, 0.3318, 0.681], ["O", 0.7301, 0.6646, 0.9077], ["O", 0.5307, 0.9745, 0.8413], ["O", 0.4984, 0.5266, 0.6522], ["N", 0.1474, 0.5001, 0.7046], ["O", 0.1461, 0.2817, 0.6528], ["Hf", 0.1758, 0.6509, 0.6759], ["Hf", 0.7197, 0.1796, 0.8274], ["O", 0.7053, 0.9771, 0.8102], ["Hf", 0.2992, 0.3653, 0.8957], ["O", 0.6697, 0.4968, 0.7141], ["O", 0.7567, 0.104, 0.8703], ["Hf", 0.9296, 0.532, 0.8714], ["Hf", 0.6066, 0.6205, 0.8729], ["O", 0.073, 0.8994, 0.8477], ["O", 0.6636, 0.1681, 0.916], ["O", 0.2571, 0.0965, 0.6456], ["Si", 0.501, 0.6597, 0.6666], ["Si", 0.0549, 0.7722, 0.7608], ["O", 0.9069, 0.6493, 0.7474], ["Hf", 0.7956, 0.4977, 0.684], ["O", 0.3971, 0.0894, 0.9019], ["Hf", 0.0845, 0.0253, 0.8803], ["N", 0.5112, 0.0421, 0.6534], ["Hf", 0.2537, 0.0259, 0.9352], ["Hf", 0.694, 0.1767, 0.6757], ["O", 0.6895, 0.787, 0.7392], ["Hf", 0.8558, 0.8424, 0.9292], ["Si", 0.0576, 0.1649, 0.9408], ["O", 0.9559, 0.9585, 0.6477], ["O", 0.6673, 0.7985, 0.6541], ["Si", 0.0594, 0.9235, 0.8139], ["O", 0.1903, 0.8523, 0.9623], ["O", 0.0042, 0.6379, 0.6924], ["O", 0.3289, 0.1626, 0.9651], ["O", 0.8573, 0.0518, 0.7631], ["N", 0.031, 0.5309, 0.9613], ["O", 0.1001, 0.2954, 0.9624], ["N", 0.8407, 0.667, 0.9573], ["Hf", 0.8221, 0.9919, 0.7229], ["O", 0.8682, 0.8646, 0.6968], ["O", 0.1843, 0.449, 0.9141], ["Si", 0.3217, 0.8247, 0.736], ["O", 0.5409, 0.5251, 0.8334], ["O", 0.0576, 0.4872, 0.6481], ["O", 0.3129, 0.8273, 0.6994], ["O", 0.3756, 0.6809, 0.6521], ["O", 0.3215, 0.1885, 0.7536], ["O", 0.4452, 0.7927, 0.7438], ["Si", 0.6566, 0.1799, 0.9503], ["Si", 0.8667, 0.0473, 0.7979], ["N", 0.5122, 0.3913, 0.8982], ["O", 0.2843, 0.4765, 0.8605], ["O", 0.7669, 0.5644, 0.8578], ["O", 0.0337, 0.7874, 0.7954], ["O", 0.4037, 0.8388, 0.8942], ["N", 0.8527, 0.3544, 0.7009], ["O", 0.8338, 0.3906, 0.8368], ["O", 0.6945, 0.0366, 0.7051], ["O", 0.13, 0.2305, 0.7736], ["O", 0.1898, 0.8152, 0.6481], ["Hf", 0.9912, 0.3954, 0.9287], ["O", 0.5626, 0.2161, 0.861], ["Si", 0.4514, 0.2346, 0.8812], ["Si", 0.0597, 0.3203, 0.7851], ["Hf", 0.325, 0.984, 0.6708], ["O", 0.002, 0.1553, 0.7018], ["O", 0.9482, 0.3655, 0.8827], ["O", 0.5218, 0.5225, 0.9576], ["Si", 0.4977, 0.6508, 0.9422], ["Hf", 0.0766, 0.3735, 0.8471], ["N", 0.6897, 0.3496, 0.6544], ["Hf", 0.5425, 0.0305, 0.8849], ["N", 0.1825, 0.1677, 0.9195], ["O", 0.9748, 0.016, 0.9597], ["O", 0.8261, 0.6795, 0.6524], ["O", 0.6194, 0.2402, 0.8041]]}, "definitions": "The barrier for holes is the channel's valence edge less the insulator's, and that for electrons is the insulator's conduction edge less the channel's. By our own rule, the glass's valence edge passes over one filled level for every 20 anions, which in oxides usually puts it 0.2 to 0.7 eV under the highest, and with nitrogen can put it further. Its conduction edge passes over up to as many empty levels that are spread over fewer than ten atoms.", "run_times": ["r²SCAN and HSE06 on the channel's crystal (4 atoms): 11 s on 16 vCPUs (Intel Xeon).", "melt, quench and vibrations of the glass with PET-MAD, 6 runs (107 atoms): 1,753 to 2,466 s each on 4 vCPUs (AMD EPYC).", "r²SCAN relaxation of the glass in the DFT code, 6 runs (107 atoms): 233 to 1,098 s each on 16 vCPUs (Intel Xeon).", "levels of the glass in the DFT code, once with HSE06 and twice with dielectric-dependent PBE0, 6 runs (107 atoms): 593 to 858 s each on 16 vCPUs (Intel Xeon).", "melt and quench of the insulator on the channel with PET-MAD, 10 runs (289 atoms): 1,065 to 2,572 s each on 16 vCPUs (AMD EPYC).", "r²SCAN relaxation of the stack in the DFT code, 10 runs (379 atoms): 471 to 1,973 s each on 16 vCPUs (AMD EPYC, Intel Xeon)."]}